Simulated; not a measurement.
{"formula": "AgInTeS", "space_group": "Cc", "property": "band gap", "method": {"name": "HSE06, without phonons or spin–orbit coupling, but for the values that name the coupling", "program": "dft", "known_error": "In our tests on 80 compounds of Cu or Ag, HSE06 missed the measured gap by 0.35 eV on average, and was usually too narrow."}, "notes": ["The change that spin–orbit coupling makes to the gap is from HSE06 made self-consistent with it."], "values": {"band_gap_eV": 1.15, "gap_type": "direct", "valence_top_at": "Γ", "conduction_bottom_at": "Γ", "least_direct_gap_eV": 1.15, "band_gap_with_spin_orbit_eV": 1.07, "least_direct_gap_with_spin_orbit_eV": 1.07}, "structure": {"cell": {"a": 8.686, "b": 8.733, "c": 7.319, "beta": 124.99}, "sites": [["Ag", "4a", 0, 0.158, 0], ["In", "4a", 0.0338, 0.3859, 0.5003], ["Te", "4a", 0.1425, 0.1167, 0.7463], ["S", "4a", 0.1462, 0.3861, 0.2535]], "relaxed_in": "r²SCAN+rVV10", "starting_structure": "a calculated one from the Open Quantum Materials Database"}, "ground_state": {"method": "r²SCAN+rVV10", "program": "dft", "energy_above_hull_meV_per_atom": 34, "band_gap_eV": 0.65, "band_gap_with_spin_orbit_eV": 0.6, "magnetic_order": "none"}, "run_times": {"this_property": ["HSE06 single point with band energies (8 atoms, 75 k-points, bands at 1 k-point): 2.3 min on 16 vCPUs (AMD EPYC).", "HSE06 single point (8 atoms, 16 k-points): 47 s on 16 vCPUs (Intel Xeon).", "HSE06+SOC single point (8 atoms, 16 k-points): 2.2 min on 16 vCPUs (Intel Xeon).", "Together these used 84 vCPU-minutes."]}}